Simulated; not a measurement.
{"material": "amorphous Sb₃₇Ge₂₇Te₃₆", "nominal_atomic_percent": {"Ge": 27.0, "Sb": 37.0, "Te": 36.0}, "how_its_cells_were_made": "A learned potential (a NEP) cooled 6 melts of about 100 atoms (starting temperature 1200 K) at 0.7 K/ps, under 0.3 GPa, and another, PET-MAD, annealed them. VASP, in r²SCAN+rVV10 without spin, then relaxed each glass's atoms and volume at 0 K. The melts were cooled under a load, which was chosen to bring six trial glasses near their measured densities. So fast a quench leaves more disorder than a real glass has, and the composition may really crystallise or unmix.", "cells": 6, "density": {"method": "The volume that VASP's r²SCAN+rVV10 gave after the learned potential's quench.", "known_error": "It was about 4% under the measured density in 32 chalcogenide glasses and films.", "g_per_cm3": 5.8}, "thermal_conductivity": {"method": "Calculated by the harmonic theory of Allen and Feldman, in r²SCAN+rVV10 without spin, by our plane-wave PAW DFT code. That relaxed each cell's atoms again at its volume, to 0.003 eV/Å, and found its force constants by perturbation theory, at 300 eV and Γ. They were interpolated to 4×4×4 wavevectors. The long-ranged forces of the Born charges are left out in every cell, where the filled and empty levels at that k-point, which may be a defect's, lie within 0.5 eV, and the levels there are smeared by 0.05 eV. A mode's diffusivity sums its couplings to the others by the heat flux, and we gave that sum's delta function a Gaussian's standard deviation of 0.3 to 0.32 meV, which is four spacings of the lower half of the modes. The modes have Bose–Einstein statistics, and the structure is frozen at every temperature. Anharmonicity, the long free paths of sound waves, any electrons' heat and a film's interfaces are left out.", "known_error": "It usually reads low, and it failed its check on changes. For about 35 chalcogenide glasses and films at room temperature, it gave a median of about 0.75 of the measured value, and 0.6 to 1.15 for eight in ten. Most bulk selenides read about 0.7, as did Ge₂Sb₂Te₅, the best-measured film, while one laboratory's films and two Te-rich glasses mostly read high. It followed the changes among bulk Ge–Ga–Se glasses, but among like tellurides it did worse than assuming none. Other temperatures are unchecked, and many such glasses soften or crystallise below 600 K.", "numerical_tests": "In tests on about ten chalcogenide cells, another k-point moved the value at 300 K by up to 4%, and the recommended 500 eV by about 1% at most. Leaving out the Born charges' forces lowered it by 2 to 6%. VASP's force constants, with our own sum, gave 7% more in one cell. Twice the atoms moved GeSe₂'s by −1 ± 3%.", "cautions": ["Some of these results are doubtful; see the notes after them."], "at_300_k_w_per_m_k": 0.159, "its_standard_error_over_the_cells": 0.006, "by_cell_at_300_k_w_per_m_k": {"1": 0.185, "2": 0.159, "3": 0.144, "4": 0.141, "5": 0.164, "6": 0.159}, "thermal_diffusivity_at_300_k_mm2_per_s": 0.125, "by_temperature_w_per_m_k": {"100 K": 0.148, "150 K": 0.154, "200 K": 0.157, "250 K": 0.158, "300 K": 0.159, "400 K": 0.159, "500 K": 0.159, "600 K": 0.16}, "notes_on_the_results": {"cautions": ["In cell 2, some interpolated modes away from Γ are imaginary, and are left out.", "In cell 2, halving or doubling the Gaussian changes the value at 300 K by 17%.", "In cell 2, halving or doubling the Gaussian changes the value at 100 K by 18%."]}}, "minimum_thermal_conductivity": {"method": "Cahill and Pohl's formula, for comparison, with the speeds of sound from Voigt's averages of VASP's r²SCAN+rVV10 elastic constants. For those a learned potential proposed how the ions follow a strain.", "known_error": "It reads high. For about 35 chalcogenides, the value at 300 K was a median 1.3 times the measured one, and 1.1 to 2.1 for eight in ten. Such cells' Young's moduli average about 14% under the measured ones, so the speeds are probably a little low.", "longitudinal_and_transverse_speeds_km_per_s": [2.57, 1.41], "at_300_k_w_per_m_k": 0.29, "at_high_temperature_w_per_m_k": 0.3}, "thermodynamics": {"method": "Our harmonic sums over the same r²SCAN+rVV10 modes of our DFT code, at constant volume.", "known_error": "They weren't checked against measurements. They leave out anharmonicity, expansion, the glass transition and the configurational entropy.", "heat_capacity_j_per_g_k": {"100 K": 0.179, "150 K": 0.201, "200 K": 0.211, "250 K": 0.216, "300 K": 0.219, "400 K": 0.222, "500 K": 0.223, "600 K": 0.224}, "vibrational_entropy_at_300_k_j_per_k_and_mole_of_atoms": 46.3, "zero_point_energy_mev_per_atom": 20.4}, "vibrations": {"method": "Our sums over the same harmonic r²SCAN+rVV10 modes and Allen–Feldman diffusivities of our DFT code, with the cells pooled. A participation ratio is 1 where all atoms share a mode's energy equally.", "known_error": "They weren't checked against measurements. In four cells of various glasses, VASP's wavenumbers agreed within about 5 cm⁻¹ (root mean square). So small a cell describes the lowest band poorly, and overstates a localised mode's participation ratio.", "columns": ["per cent of the modes", "their mean diffusivity in mm²/s", "per cent of the conductivity at 300 K", "their mean participation ratio at Γ"], "by_wavenumber_per_cm": {"0 to 20": [2.3, 0.566, 10.9, 0.29], "20 to 40": [10.1, 0.303, 25.3, 0.47], "40 to 60": [15.3, 0.209, 26.3, 0.49], "60 to 80": [15.2, 0.156, 19.4, 0.48], "80 to 100": [8.9, 0.095, 6.9, 0.34], "100 to 120": [6.2, 0.056, 2.8, 0.21], "120 to 140": [8.1, 0.05, 3.3, 0.23], "140 to 160": [10.7, 0.035, 3.0, 0.2], "160 to 180": [7.6, 0.022, 1.3, 0.14], "180 to 200": [4.3, 0.008, 0.3, 0.07], "200 to 220": [5.5, 0.008, 0.4, 0.06], "220 to 240": [2.8, 0.007, 0.2, 0.06], "240 to 260": [1.7, 0.002, 0.0, 0.04], "260 to 280": [1.1, 0.003, 0.0, 0.04], "280 to 300": [0.1, 0.0, 0.0, 0.03]}}, "run_times": ["r²SCAN+rVV10 relaxation, perturbation theory and Allen–Feldman sums in our DFT code, 6 runs (97 to 103 atoms): 841 to 3,482 s each on 16 vCPUs (AMD EPYC)."]}